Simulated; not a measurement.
{"formula": "CsCeHgS3", "space_group": "Cmcm", "property": "magnetic ground state among collinear orders", "method": {"name": "r²SCAN+rVV10", "program": "dft", "known_error": "On compounds of Ce, Yb and the actinides in our tests, it told rightly whether a magnet has a net moment or is an antiferromagnet in 29 of 41, and gave moments to 30 of 43 that have no magnetic order. Its competing phases and elements may have used any of our builds. Put on one zero, their energies agreed within 0.13 meV per atom in nine of ten, but about one magnetic run in fifty ended in another state."}, "notes": ["The moments are spins alone, and a site's is that within a sphere whose radius is about 0.4 of its atom's shortest bond.", "The values with spin–orbit coupling rest on a further run, with no atom moved and the spins started along c. All the others leave it out. A small change in Ce's spin doesn't show that the coupling matters little.", "r²SCAN leaves the 4f electron of trivalent Ce at the Fermi level, which can make an insulator a metal. A partly filled 4f shell has several states in r²SCAN, and a calculation can end in one that is up to 0.1 eV per atom above the lowest.", "Beside the open 4f shell of trivalent Ce, Eu or Yb, the gap in r²SCAN+rVV10 usually opens at the 4f levels, and was 4 to 8 times too narrow in our tests on five oxides.", "The moment on Ce is the spin alone, without the orbital moment, which opposes the spin and is usually larger."], "caution": "Some of these results are doubtful; see the notes after them.", "values": {"magnetic_order": "antiferromagnetic", "kind_of_order_is_decided_in_this_method": false, "net_moment_μB_per_formula_unit": 0.0, "site_moments_μB": {"Ce": [1.0, -1.0]}, "with_spin_orbit": {"sizes_of_spin_moments_μB": {"Ce": 0.99}}, "without_it_on_the_same_k_points": {"sizes_of_spin_moments_μB": {"Ce": 1.0}}, "list_of_orders": [{"order": "spins opposed in all of the Ce–Ce pairs at 4.27 Å, all at 5.49 Å and half at 7.91 Å", "energy_meV_per_magnetic_atom": -80}, {"order": "spins opposed in none of the Ce–Ce pairs at 4.27 Å, all at 5.49 Å and all at 7.91 Å", "energy_meV_per_magnetic_atom": -80}, {"order": "the ground state's order (spins opposed in none of the Ce–Ce pairs at 4.27 Å, all at 5.49 Å and none at 7.91 Å)", "energy_meV_per_magnetic_atom": -80}, {"order": "spins opposed in all of the Ce–Ce pairs at 4.27 Å, half at 5.49 Å and half at 7.91 Å", "energy_meV_per_magnetic_atom": -80}, {"order": "parallel spins", "energy_meV_per_magnetic_atom": 0}]}, "structure": {"cell": {"a": 4.275, "b": 15.226, "c": 10.97}, "sites": [["Cs", "4c", 0, 0.2632, 0.25], ["Ce", "4a", 0, 0, 0], ["Hg", "4c", 0, 0.5519, 0.25], ["S", "4c", 0, 0.9447, 0.25], ["S", "8f", 0, 0.3772, 0.5473]], "relaxed_in": "r²SCAN+rVV10", "starting_structure": "a calculated one from the Open Quantum Materials Database"}, "ground_state": {"method": "r²SCAN+rVV10", "program": "dft", "energy_above_hull_meV_per_atom": 1}, "notes_on_the_results": {"notes": ["By their coarse meshes of k-points, the list's energies can be several meV off.", "The magnetic order is undecided, since the states that were compared may fill their orbitals differently. The values are for the one that ends lowest. Spins are parallel out to 4.27 Å, and opposed in all of the Ce–Ce pairs at 5.49 Å and in all at 6.95 Å. The spins form alternating (001) layers, 5.5 Å apart. The pairs that S bridges at over 140° are Ce–S–Ce at 5.49 Å (146°), all opposed.", "This is the lowest state found from ten collinear starts. The list's distances and energies, per Ce, are from rougher runs with fewer k-points, on the structure relaxed from parallel spins. With the full k-points, and relaxed only where that promised a gain, this state lies 80 meV per Ce below parallel spins. Relaxing this order promised next to no gain, so its structure is the one to which the parallel start relaxed. The order that is lowest in the list has no final run to set against this one, so the pattern of the opposed spins is in doubt. The list leaves out further states, from −79 up.", "In our runs on such 4f spins, the parallel order and the best opposed one mostly lie within a few meV, so a difference this large probably comes from another filling of the 4f orbitals. So the order is in doubt."]}}